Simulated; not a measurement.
{"formula": "Ni6AuZnN2", "space_group": "Fm-3m", "property": "electric field gradients and quadrupole couplings", "method": {"name": "r²SCAN", "program": "our DFT code", "known_error": "In our tests on 74 crystals, none a known magnet or with a U, 83 quadrupole couplings lay typically 10% from the measured ones, but small ones can be far off, and in four salts with nearly degenerate d orbitals Fe's Mössbauer splittings were mostly 1.6 to 3 times too large."}, "notes": ["The gradients are for atoms at rest. Vzz is the tensor's principal value of largest size. A coupling is the size of eQVzz/h, for the isotope's tabulated quadrupole moment Q (Stone, IAEA, INDC(NDS)-0833, 2021).", "Spin–orbit coupling is left out, which can move the gradients at and beside Au. In our tests it moved some heavy elements' by next to nothing, and Bi's in Bi₂Se₃ by over half.", "The gradient at Ni is less sure than the known error says. In our repeats of gradients over 0.3 × 10²¹ V/m² that passed our other checks, our DFT code's and VASP's sizes differed by over a quarter at 17 of 48 sites of Ni and 12 of 44 of Ir, against 4% of all others.", "The gradients are those of the magnetic state, whose order, uneven filling of the orbitals or slight distortion can give a site a gradient or an asymmetry that the structure's symmetry forbids. Where it makes a site's atoms differ, the largest is given. An NQR line leaves out the hyperfine field of that order, which would split it."], "caution": "The crystal's structure or ground state is in some doubt; see the notes after the results.", "structure": {"cell": {"a": 7.528}, "sites": [["Ni", "24d", 0, 0.25, 0.25], ["Au", "4a", 0, 0, 0], ["Zn", "4b", 0.5, 0.5, 0.5], ["N", "8c", 0.25, 0.25, 0.25]], "relaxed_in": "r²SCAN", "starting_structure": "a calculated one, made by putting other elements into a structure from the Materials Project or the Crystallography Open Database and relaxing it with the learned potential PET-OMat"}, "values": {"sites": {"Ni": {"Vzz_1e21_V_per_m2": 5.18, "asymmetry": 0.52, "Vzz_axis": "along ⟨100⟩ (towards a neighbouring N)", "isotope": "61Ni", "quadrupole_coupling_size_MHz": 20.3, "highest_NQR_line_MHz": 10.6}, "Au": {"Vzz_1e21_V_per_m2": 0.0}, "Zn": {"Vzz_1e21_V_per_m2": 0.0}, "N": {"Vzz_1e21_V_per_m2": 0.0}}}, "ground_state": {"method": "r²SCAN", "program": "our DFT code", "energy_above_hull_meV_per_atom": 4, "magnetic_order": "ferromagnetic", "kind_of_order_is_decided_in_this_method": false}, "notes_on_the_results": {"notes": ["By Löwdin's projections, Ni's d orbitals hold 8.83 electrons, and dxy + dx²−y² − (dxz + dyz)/2 − dz² is +0.50, with z along the axis of Vzz. These counts move charge from anions to cations, so they compare only between sites with like neighbours, and to about 0.03 electron. A positive imbalance makes Vzz more positive, but uneven p orbitals, which aren't counted, often outweigh it.", "The remaining notes are on the crystal's structure and ground state.", "The magnetic order is undecided, since the lowest states are too close to rank with confidence. DFT often gives a metal weak moments that the real one lacks, so this one's may not be real."]}, "run_times": {"this_property": ["Our DFT code, r²SCAN single point with electric field gradients (10 atoms, 16×16×16 k-mesh, spin-polarised): 44 s on 16 vCPUs (AMD EPYC).", "Our DFT code, r²SCAN single point with electric field gradients (10 atoms, 12×12×12 k-mesh, spin-polarised): 2.2 min on 4 vCPUs (AMD EPYC).", "Our DFT code, r²SCAN single point (10 atoms, 1,024 k-points, spin-polarised): 77 s on 4 vCPUs (AMD EPYC).", "Together these used 26 vCPU-minutes."]}}